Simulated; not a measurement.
{"formula": "AlN", "space_group": "F-43m", "property": "relaxed structure and ground state", "method": {"name": "vdW-DF3-opt2", "program": "VASP 6.6.1", "in_general": "The crystal is relaxed with density functional theory in VASP, a plane-wave PAW code, using vdW-DF3-opt2, a nonlocal van der Waals functional, with spin. DFT starts from a learned potential's guess (PET-MAD or PET-OMat) where that lies near the starting structure, and from the starting structure too where the guess goes far. A few collinear magnetic orders are tried wherever a moment survives, and the relaxation keeps the starting symmetry unless such an order lowers it. All this is at 0 K, for perfectly ordered crystals, without zero-point energy, spin–orbit coupling or a Hubbard U. VASP gives the energies, forces and stresses, and our own optimiser moves the atoms and the cell, with the stress corrected for the finite cutoff."}, "values": {"volume_Å3_per_atom": 10.55, "density_g_per_cm3": 3.23, "formation_energy_eV_per_atom": -1.575, "band_gap_eV": 3.33, "least_direct_gap_eV": 4.15, "magnetic_order": "none"}, "structure": {"cell": {"a": 4.386}, "sites": [["Al", "4a", 0, 0, 0], ["N", "4c", 0.25, 0.25, 0.25]], "relaxed_in": "vdW-DF3-opt2", "starting_structure": "a calculated one from the Materials Cloud three-dimensional crystals database, as copied in the data set Massive Atomic Diversity", "before_relaxation": {"space_group": "F-43m", "cell": {"a": 4.378}, "sites": [["Al", "4a", 0, 0, 0], ["N", "4c", 0.25, 0.25, 0.25]]}}, "notes_on_the_results": {"notes": ["Relaxed AlN: space group F-43m, 2 atoms in the primitive cell, 10.55 Å³ per atom, 3.23 g/cm³", "Neighbours: Al has 4 N at 1.90 Å [AlN₄ tetrahedron]. N has 4 Al at 1.90 Å. The shortest Al–Al distance is 3.10 Å.", "Formation energy: −1.575 eV per atom, from fcc Al (space group Fm-3m) and N₂ molecules.", "Magnetism: no moments survive from a start with parallel spins.", "Band gap (vdW-DF3-opt2): 3.33 eV, indirect, from Γ to X. The least direct gap is 4.15 eV, at Γ."]}, "run_times": {"this_calculation": ["VASP, vdW-DF3-opt2 single point, 2 runs (2 atoms): 7 s (6×6×6 k-mesh, spin-polarised, light settings) and 11 s (10×10×10 k-mesh) on 16 vCPUs.", "The learned potential PET-OMat, finite-difference Hessian to precondition DFT's relaxation (2 atoms): 8 s on 4 vCPUs (AMD EPYC).", "VASP, vdW-DF3-opt2 relaxation (2 atoms, 6×6×6 k-mesh, 3 steps): 63 s on 16 vCPUs (AMD EPYC).", "VASP, vdW-DF3-opt2 single point with band energies (2 atoms, 432 k-points, bands at 120 k-points): 19 s on 16 vCPUs (AMD EPYC).", "Together these used 27 vCPU-minutes."]}}